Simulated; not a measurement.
{"formula": "ScNbPd14", "space_group": "P4/mmm", "property": "orbital make-up of the electronic states", "method": {"name": "r²SCAN, with Löwdin's projections of the states", "program": "our DFT code", "known_error": "In our tests on 61 crystals, our DFT code and VASP agreed within 0.05 eV on a centre and 1 point on a share nine times in ten, but another choice of orbitals often changes a share by 10 to 60% of itself, and typically moves a centre by 0.1 eV, or by 0.3 for an early metal's d and 0.7 for a metal's p."}, "notes": ["Our DFT code projects the states on free atoms' orbitals, made orthogonal by Löwdin's method, and our own script averages over energy, so counts and shares are approximate.", "A shell's centre is the mean energy of the middle 80% of its filled states, over all its element's atoms, and its marks are the means around their 10% and 90% points. Its count includes its share of the bonds, so a formally empty shell has one too.", "Energies are from the Fermi level, and states are counted down to −12 eV, or −17 for Sc 3d and Nb 4d. A shell may have gaps between its marks, so its centre is a mean and needn't be a level. Weight in a distant band can pull a mark far out, and the centre too.", "Densities of states are of both spins, and are converged to about 5%, except beside narrow peaks and in dips. Those at the Fermi level are averaged over about 0.1 eV, so beside a steep edge they take in its tail.", "The rest of the states lies in shells that aren't named, such as most elements' outer s, or in no orbital, as between the atoms. Most metals' empty p shells aren't projected on, so their neighbours' counts and shares take in part of that weight.", "The d shell of Sc is wide enough to take in part of the neighbours' states, so its weight in the filled states and at the Fermi level can be too high."], "values": {"filled_shells": {"Sc 3d": {"electrons_per_atom": 1.7, "centre_eV": -2.77, "lower_mark_eV": -4.8, "upper_mark_eV": -0.7}, "Nb 4d": {"electrons_per_atom": 3.8, "centre_eV": -3.27, "lower_mark_eV": -5.1, "upper_mark_eV": -0.8}, "Pd 4d": {"electrons_per_atom": 9.3, "centre_eV": -2.7, "lower_mark_eV": -4.7, "upper_mark_eV": -0.7}}, "states_at_the_fermi_level_per_eV_per_atom": 0.94, "mean_states_per_eV_per_atom_in_ranges_from_the_fermi_level": {"−1.5 to 0 eV": 1.43, "−0.3 to 0 eV": 1.08, "0 to 0.3 eV": 0.67, "0 to 1.5 eV": 0.44}, "shares_at_the_fermi_level_percent": {"Pd 4d": 76, "Nb 4d": 7, "Sc 3d": 2, "the rest": 15}, "states_at_the_fermi_level_per_eV_per_atom_of_its_element": {"Sc 3d": 0.34, "Nb 4d": 1.05, "Pd 4d": 0.82}}, "structure": {"cell": {"a": 5.569, "c": 7.851}, "sites": [["Sc", "1a", 0, 0, 0], ["Nb", "1c", 0.5, 0.5, 0], ["Pd", "1b", 0, 0, 0.5], ["Pd", "1d", 0.5, 0.5, 0.5], ["Pd", "2e", 0, 0.5, 0.5], ["Pd", "2f", 0, 0.5, 0], ["Pd", "8r", 0.2523, 0.2523, 0.2459]], "relaxed_in": "r²SCAN", "starting_structure": "a calculated one from the Alexandria database"}, "ground_state": {"method": "r²SCAN", "program": "our DFT code", "energy_above_hull_meV_per_atom": 36, "magnetic_order": "none"}, "notes_on_the_results": {"notes": ["Within 1.5 eV of the Fermi level the density of states, per eV and atom and averaged over about 0.1 eV, is highest (1.76) at the lower end of that range. Within 1.5 eV of the Fermi level it is lowest (0.28) at +0.90 eV."]}, "run_times": {"this_property": ["Our DFT code, r²SCAN single point with density of states (16 atoms, 245 k-points, 1,296-point k-mesh for the density of states): 64 s on 16 vCPUs (Intel Xeon)."]}}